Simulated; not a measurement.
{"formula": "Na2CrO4·4H2O", "space_group": "P2_1/c", "property": "refractive index and optical absorption", "method": {"name": "r²SCAN by independent particles, moved to HSE06's gap, without excitons, local fields, phonons or spin–orbit coupling", "program": "dft", "known_error": "In our tests on 54 crystals with direct gaps over 1.2 eV, it missed the refractive index measured below the gap by 3% on average, while Abbe numbers were about a quarter too high, and absorption near the edge was often only half the measured."}, "notes": ["The chromate ion also absorbs light below this gap, by an excitation within the ion, so the gap is no edge of absorption. The onsets and the Abbe number are then too high, and the index too low.", "The onsets share the error of HSE06's gap. We have no test on chromates, and in our tests on 35 oxides of other early transition metals with wide gaps, HSE06 lay 1.0 eV above the measured edge of absorption on average.", "Coordinates of k are in the reciprocal axes of the conventional cell.", "The remaining notes are on the crystal's structure and ground state.", "In a chromate or an alkali metal's vanadate, the gap in r²SCAN can be too wide, as four were by 15 to 23% in our tests."], "values": {"refractive_index_at_long_wavelengths": 1.64, "electronic_permittivity": 2.69, "refractive_index_at_589_nm": 1.68, "refractive_index_at_589_nm_by_polarisation": {"perpendicular to the bc plane": 1.66, "along b": 1.67, "along c": 1.7}, "birefringence_at_long_wavelengths": 0.035, "birefringence_at_589_nm": 0.036, "abbe_number": 22, "onset_of_direct_absorption_at_1_per_μm_eV": 4.75, "onset_above_band_gap_eV": 0.02, "onset_of_direct_absorption_at_10_per_μm_eV": 4.76, "direct_absorption_at_589_nm_per_μm": 0, "efficiency_of_an_ideal_solar_cell_0.5_μm_thick_by_direct_absorption_percent": 0.0}, "measured": ["Measured on Na2CrO4(H2O)4 (phase not stated): refractive index 1.447 (at 589 nm, middle principal value).", "Measured on Na2CrO4(H2O)4 (phase not stated): refractive index 1.561 (at 589 nm, greatest principal value).", "Measured on Na2CrO4(H2O)4 (phase not stated): refractive index 1.321 (at 589 nm, least principal value)."], "structure": {"cell": {"a": 6.145, "b": 11.049, "c": 12.09, "beta": 104.83}, "sites": [["Na", "4e", 0.0218, 0.1777, 0.389], ["Na", "4e", 0.2509, 0.0731, 0.0028], ["Cr", "4e", 0.2367, 0.6017, 0.761], ["O", "4e", 0.1236, 0.5704, 0.6272], ["O", "4e", 0.1461, 0.2435, 0.5806], ["O", "4e", 0.1541, 0.5076, 0.8455], ["O", "4e", 0.1622, 0.7396, 0.7878], ["O", "4e", 0.3001, 0.5939, 0.0671], ["O", "4e", 0.3653, 0.2293, 0.888], ["O", "4e", 0.3839, 0.5558, 0.3781], ["O", "4e", 0.4829, 0.0946, 0.7129], ["H", "4e", 0.0369, 0.2443, 0.6269], ["H", "4e", 0.2511, 0.5628, 0.9888], ["H", "4e", 0.2716, 0.1956, 0.6252], ["H", "4e", 0.3064, 0.6306, 0.3473], ["H", "4e", 0.3673, 0.5247, 0.1143], ["H", "4e", 0.4006, 0.188, 0.8236], ["H", "4e", 0.4005, 0.5098, 0.312], ["H", "4e", 0.484, 0.2096, 0.4106]], "relaxed_in": "r²SCAN", "starting_structure": "a calculated one from the Materials Project"}, "ground_state": {"method": "r²SCAN", "program": "dft", "energy_above_hull_meV_per_atom": 0, "magnetic_order": "none"}, "notes_on_the_results": {"notes": ["Every transition is moved up by 1.20 eV, which makes the least direct gap 4.75 eV, as in HSE06. That is also its band gap, to within 0.02 eV.", "The transition across r²SCAN's least direct gap, at a point near k = (0.45, 0, −0.11), is weak: its Kane energy 2|p|²/m is 0.59 eV, as a mean over polarisations. Several states lie at each end, and the Kane energy is summed over those at one end. The first transition at that point whose mean Kane energy is 1 eV or more lies 1.31 eV higher. But absorption is strong just above that gap, so the transition across the least direct gap doesn't describe the edge.", "Up to 12 eV, the mean ε₂, smoothed by 0.1 eV, has 6 peaks, of which the lowest in energy and the most prominent are 6.4 at 4.9 eV, 2.3 at 6.7 eV, 4.0 at 8.4 eV and 1.8 at 9.5 eV."]}, "run_times": {"this_property": ["HSE06 single point with band energies (76 atoms, 6 k-points, bands at 7 k-points): 52 s on 32 vCPUs (Intel Xeon).", "r²SCAN single point with independent-particle optics (76 atoms, 24 k-points, 12-point k-mesh for the optics, 384 bands, k·p interpolation between the k-points): 80 s on 16 vCPUs (Intel Xeon).", "r²SCAN single point with independent-particle optics (76 atoms, 24 k-points, 1 k-point for the optics, 136 empty bands): 70 s on 16 vCPUs (Intel Xeon).", "Together these used 68 vCPU-minutes."]}}